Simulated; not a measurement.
{"film": "amorphous In–Ga–Zn oxide (In:Ga:Zn = 3:1:2)", "defect": "one added H", "method": "Plane-wave PAW DFT in VASP 6.6.1, with the potentials In_d, Ga_d_GW, Zn, O and H, at 450 eV, in a periodic amorphous cell of about 72 metal atoms, made self-consistent at the one k-point (¼, ¼, ¼). Each run begins with a rough one in PBEsol, which in a charged cell gives a BRMIX warning, as it starts from neutral atoms. Every run is a single point at a structure that r²SCAN relaxed in our DFT code, in a cell that a learned potential had quenched. A defect's structure is a minimum from a search about one site. It needn't be the lowest there, nor its charge the stable one. The cell has one defect for about 100 O, and a uniform background cancels any charge. Its O are matched to the perfect film's by the least movement, which also names any vacant site, and a distance from the defect is from the nearest of that site and its H. r²SCAN and LAK are meta-GGAs, and HSE06 is a screened hybrid. A shift is a core electron's binding energy, as XPS sees it, less its element's mean in the perfect cell. An initial-state shift has no hole, and is that of the depth of r²SCAN's 1s level, for the metals too. A shift with the hole comes from the cost in total energy of taking an electron from one atom's O 1s, In 3d, Ga 2p or Zn 2p shell and out of the cell, while the valence electrons relax, without spin, and the atoms and the other core electrons are held. That cost less the 1s level's depth is set against its mean over eight O, or two atoms of that metal, drawn at random from the perfect cell, and the difference is added to the initial-state shift. A defect's cell is aligned with the perfect one on the levels of the half of the atoms that lie furthest from the defect. The atoms described are any hydroxyl's O, the nearest metal to any H on metal and, where electrons are trapped, the nearby metal or pair of metals whose spheres gain most s electrons in r²SCAN. Beside an H, those must also match the metals that hold the electrons in our DFT code. If that leaves no O or no metal, the most changed one is added, which is that within 4 Å whose 1s level the defect moves most, up or down. In, Ga and Zn count as bonded to O within 2.65, 2.35 and 2.5 Å, and to H within 2.45, 2.2 and 2.25, and H to O within 1.3.", "film's_making": "The film is modelled by 7 cubic, periodic and stoichiometric cells of 168 atoms, with no surface and no hydrogen of their own. A learned potential cooled each from a melt, at 10 K/ps from 1,900 to 700 K, at no pressure. 1 more of this film's cells was dropped for beginning to crystallise. r²SCAN relaxed the cells to zero pressure, though a cube keeps a shear stress of about 1 GPa, and aged them: it put a vacancy (neutral, and +2) or a proton at each O, or a hydride beside each metal atom, relaxed, undid that and relaxed again, and kept any form that was over 0.04 eV lower with no O–O or metal–metal bond. A wider search can still find lower ones. A sputtered or ALD film isn't made so, and its structure may differ.", "known_errors": "An initial-state shift can have the wrong sign beside a defect: in our first 450 or so defects, r²SCAN's hole added 0.4 to 1.0 eV at a hydroxyl, and took 0.3 to 1.0 eV from a metal with trapped electrons, 0.2 ± 0.1 from a hydride's metal and 0.1 ± 0.2 from an O beside a vacancy. Beside a charged defect that was alone, with no free carriers, the shifts would be roughly 0.2 eV higher for each positive charge and lower for each negative one, which can be 100% of them, and that isn't added. The few drawn atoms leave the zero of the shifts with a hole unsure by about 0.04 eV, or 8% of a shift of 0.5 eV. In five defects' cells, a cutoff of 600 eV or four k-points moved r²SCAN's shifts by at most 0.01 eV, or 2% of their mean size. Between gases, such shifts were within about 5% of those of PySCF with all electrons, though each metal had only two or three gases. No larger cell was tried, and no second code has repeated a film.", "lab_check": "Against hydroxyls' measured O 1s shifts in eight crystalline hydroxides and oxyhydroxides, r²SCAN's were 14% (0.16 eV) off on average, mostly too small, which passes our bar of 25%. LAK's and HSE06's were 12% off. In amorphous InGaZnO₄, ZnGa₂O₄ and ZnAl₂O₄, seven separations of O 1s from a metal's line, less the same in that metal's own oxide, were 92% (0.23 eV) off in r²SCAN, which misses that bar, though the sources themselves scatter by 0.1 to 0.3 eV. The shifts of metal–metal bonds in GaSe and InSe had the right sign and were 33% too small, but are too few for a test. No shift at a vacancy or a hydride was checked.", "series": "XPS shifts: added H atoms in amorphous In–Ga–Zn oxide (In:Ga:Zn = 3:1:2)", "cell": {"name": "cell 6, site 94", "atoms_with_no_defect": "In36 Ga12 Zn24 O96", "side_Å": 12.86, "film's_density_g/cm³": 6.19}, "charge": "−1", "hydrogen_is": "a hydroxyl", "atoms_within_4_Å_of_the_defect_or_described_below,_by_their_numbers_in_this_cell,_xyz_in_Å": "H 168: 0.00 0.00 0.00; O 80: -0.20 0.80 0.51; O 113: -0.30 -1.32 -1.66; O 111: -0.46 1.71 -1.90; Zn 68: -0.41 0.88 2.45; In 17: 1.62 2.12 0.71; Ga 41: 2.75 -0.25 0.14; O 132: 0.33 -2.46 1.30; In 24: -1.84 -0.05 -2.11; Zn 52: 0.07 -2.86 -0.53; Zn 54: 1.43 1.18 -2.35; In 14: -1.79 2.54 -0.22; O 155: -3.04 0.82 -0.47; O 138: 2.67 -0.55 -1.70; O 94: -2.56 -1.75 0.99; O 140: -1.55 -0.47 2.97; Ga 46: -1.19 -2.31 2.28; O 135: -1.91 2.19 1.89; O 96: 2.47 2.41 -1.26; In 33: -3.27 0.33 1.68; In 13: 1.28 -1.68 -3.05; O 87: 0.92 2.18 2.89; O 139: 0.05 3.73 0.50; O 137: 3.19 -1.94 0.79; Zn 55: 2.00 -2.66 2.18", "about_this_form": ["In r²SCAN this form's highest filled level lies over the conduction edge or within 0.3 eV of it, so in a larger cell the band may take its electrons.", "Its H is bonded as at charge +1, and metals nearby trap the two further electrons. Except in Ga-rich films with no In, such forms nearly always lie over their site's form at +1 in HSE06, even with the Fermi level at the conduction edge."], "atoms": [{"line": "O 1s of atom 80", "is": "a hydroxyl's O", "neighbours_(and_how_many_O_each_metal_has)": "Zn at 1.95 Å (4 O), In at 2.26 Å (5 O), In at 2.47 Å (7 O); H at 0.972 Å", "from_the_defect_Å": 0.97, "in_the_perfect_film": "Ga at 1.81 Å (4 O), Zn at 1.92 Å (4 O), In at 2.09 Å (5 O)", "moved_from_there_Å": 1.51, "initial-state_shift_in_r²SCAN_eV": 0.13, "of_which_the_change_from_the_perfect_film_eV": -0.02, "shift_with_the_hole_eV": {"r²SCAN": 0.59, "LAK": 0.65, "HSE06": 0.49}}, {"line": "Ga 2p of atom 41", "is": "a metal with a share of the trapped electrons", "neighbours": "O at 1.86, 1.87 and 2.00 Å; nearest metal In at 2.68 Å", "from_the_defect_Å": 2.76, "in_the_perfect_film": "O at 1.81, 1.82, 1.82 and 1.94 Å; nearest metal Zn at 3.06 Å", "moved_from_there_Å": 0.17, "s_electrons_gained_in_r²SCAN": 0.14, "initial-state_shift_in_r²SCAN_eV": -0.07, "of_which_the_change_from_the_perfect_film_eV": -0.03, "shift_with_the_hole_eV": {"r²SCAN": -0.87, "LAK": -0.97, "HSE06": -0.98}}], "other_atoms_within_4_Å": {"columns": "the atom (and its neighbours), its distance from the defect in Å, its initial-state shift in r²SCAN, and the change in that from the perfect film, in eV", "rows": ["O 113 (In2Zn) 2.14 -0.37 0.14", "O 111 (In3Zn) 2.60 -0.48 -0.25", "Zn 68 (4 O) 2.64 0.37 0.02", "In 17 (5 O) 2.76 0.05 -0.01", "O 132 (GaZn2) 2.80 -0.20 0.06", "In 24 (5 O) 2.81 0.11 0.12", "Zn 52 (4 O) 2.91 -0.12 0.08", "Zn 54 (4 O) 2.99 0.15 0.02", "In 14 (7 O, was 6 O) 3.12 0.13 0.07", "O 155 (In4) 3.18 0.03 0.06", "O 138 (In2GaZn) 3.21 -0.34 -0.17", "O 94 (In2GaZn) 3.25 -0.19 0.03", "O 140 (In2GaZn) 3.38 0.25 0.12", "Ga 46 (5 O) 3.46 -0.23 0.07", "O 135 (In3Zn) 3.47 -0.49 -0.32", "O 96 (In2Zn2) 3.67 0.24 -0.17", "In 33 (6 O, was 7 O) 3.69 0.26 0.14", "In 13 (6 O) 3.72 -0.46 0.03", "O 87 (In3Zn2) 3.73 0.36 0.22", "O 139 (In3Ga) 3.76 0.70 -0.10", "O 137 (In2GaZn) 3.82 0.10 -0.09", "Zn 55 (4 O) 3.98 0.07 0.04"]}, "initial-state_shifts_in_r²SCAN_of_the_cell's_95_O_other_than_a_hydroxyl's": {"mean_change_from_the_perfect_film_of_the_12_within_4_Å_eV": -0.04, "greatest_eV": {"here": 0.99, "at_the_same_sites_in_the_perfect_film": 1.0}, "number_over_+0.8_eV": {"here": 1, "at_the_same_sites_in_the_perfect_film": 3}}, "rough_addition_to_the_shifts_beside_the_defect_if_it_were_alone,_with_no_background_or_free_carriers,_as_a_point_charge_in_the_film's_calculated_static_permittivity_eV": -0.19, "mean_seconds_for_one_hole_on_16_vCPUs,_with_the_last_two_starting_from_r²SCAN's_orbitals": {"the start in PBEsol": 209, "r²SCAN": 391, "LAK": 512, "HSE06": 2844}, "run_times": ["r²SCAN ground state, with core levels and field gradients, in VASP, 2 runs (168 to 169 atoms): 706 to 914 s each on 16 vCPUs (AMD EPYC, Intel Xeon).", "single points with a core hole in r²SCAN, then LAK, then HSE06, in VASP, 2 runs (169 atoms): 3,576 to 4,342 s each on 16 vCPUs (AMD EPYC).", "LAK ground state, with core levels and field gradients, in VASP (169 atoms): 991 s on 16 vCPUs (AMD EPYC).", "HSE06 ground state, with core levels and field gradients, in VASP (169 atoms): 2,982 s on 16 vCPUs (AMD EPYC)."]}